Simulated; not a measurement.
{"formula": "Y5ScN6", "space_group": "C2/m", "property": "point defect", "of": {"defect": "O on N's site", "site": ["N", "8j", 0.2443, 0.3375, 0.7455]}, "method": {"name": "r²SCAN supercell at one k-point, searched from several starting structures in PBEsol, relaxed in VASP, given its energies by single points in our DFT code, corrected for its size, and set against HSE06's band edges", "program": "VASP 6.6.1 for the supercells' structures, with our DFT code for their energies, our DFT code for the band edges and the permittivity, and pydefect 0.10.1 for the correction", "known_error": "Twenty donors' levels were 0.15 eV from measured ones on average, but the seven deeper than 0.1 eV were 0.4 off and the worst 1.4; formation energies were 0.5 eV off for Schottky and Frenkel pairs, nearly all in halides, and a like calculation of neutral oxygen vacancies was 0.8 eV off. All those tests but the oxygen vacancies' had VASP's energies for the supercells, and not our DFT code's. The cells weren't relaxed again in our DFT code, which would usually change the energies only slightly."}, "notes": ["Charges from +1 to −1 were calculated, in a supercell of 60 atoms whose images lie 9.7 Å apart. There, at one mean-value k-point, away from Γ, VASP relaxed nine defect structures with PBEsol, and then, with r²SCAN, the best at each charge that the defect held. A relaxation stops, often at its first step in the second functional, once it is predicted to gain under 4 meV more in the first or 8 meV in the second, and that gain is counted. One that runs out of steps may have up to 50 meV left. The size correction (after Kumagai and Oba) uses a static permittivity of 94 to 135 by axis. Of two sites it is on the one that is lowest at a charge of +1, by 0.03 eV in PBEsol. Its other charges were started only there, and on another site its levels may differ.", "N₂ and O₂ are taken as no richer than at 1000 K and 1 bar, and all else is at 0 K.", "Only the nearest neighbours are listed, so longer bonds may be left out."], "caution": "Some of these results are doubtful; see the notes after them.", "values": {"host_band_gap_eV": 1.07, "stable_charges": [1, 0], "further_charges_may_be_stable": true, "transition_levels": [{"charges": "+1/0", "above_valence_band_eV": 1.07, "below_conduction_band_eV": 0.0, "kind": "shallow donor"}], "formation_energy_with_fermi_level_at_valence_band_top_eV": {"+1": -1.72, "0": -0.66}, "formation_energy_with_fermi_level_in_mid_gap_eV": -1.19, "growth_for_these_energies": {"favours_the_defect": "most", "chemical_potentials_from_elements_at_0_K_eV": {"O": -5.47, "N": -2.45}, "in_equilibrium_with": ["the phases into which the crystal would decompose, in its place", "solid YN from the Materials Project", "solid Y₆ON₅ from Alexandria"]}}, "structure": {"cell": {"a": 5.923, "b": 10.26, "c": 5.92, "beta": 109.47}, "sites": [["Y", "2a", 0, 0, 0], ["Y", "4g", 0, 0.335, 0], ["Y", "4h", 0, 0.1669, 0.5], ["Sc", "2d", 0, 0.5, 0.5], ["N", "4i", 0.2568, 0, 0.7452], ["N", "8j", 0.2443, 0.3375, 0.7455]], "relaxed_in": "r²SCAN", "starting_structure": "a calculated one from the Alexandria database"}, "ground_state": {"method": "r²SCAN", "program": "our DFT code", "energy_above_hull_meV_per_atom": 35, "magnetic_order": "none"}, "notes_on_the_results": {"notes": ["Its formation energy is below zero at every Fermi level, so either the crystal takes up this defect in bulk, or a competing phase that would limit it isn't listed.", "Aligned by the mean electrostatic potential, HSE06's valence-band top lies 0.47 eV below r²SCAN's, and its conduction-band bottom 0.05 eV above r²SCAN's, whose gap is 0.55 eV with the supercell's settings. Unless it is said below, a deep level stays put while those edges move, so its depth changes by that edge's shift.", "The formation energies and levels are from single points in our DFT code with r²SCAN, at the same k-point, on the structures that VASP relaxed: the perfect cell's and the defect's at a charge of +1. The elements' energies are our DFT code's too, as the chemical potentials are. The structures, the spins, the orbitals that decide which states count and the band masses are VASP's. So are r²SCAN's own gap and band edges above.", "The level (+1/0) is shallow: no deeper state of its electron was found by a search that began in PBEsol, and a hydrogen-like model with a calculated band mass of 0.23 free-electron masses binds it by under 0.01 eV.", "At a charge of +1, it has 5 Y at 2.44 to 2.48 Å and 1 Sc at 2.52 Å, where N had 1 Sc at 2.36 Å and 5 Y at 2.41 to 2.49 Å.", "These energies put the crystal 35 meV per atom above its competing phases of other formulas, so it is taken as level with them, which narrows the chemical potentials' range or fixes them.", "At a charge of −1 the extra electrons spread widely from each of the search's usual starting structures that settled in PBEsol, whose conduction band lies too low. So three distorted starting structures were relaxed again at a k-point where that band lies 0.83 eV higher. None gave a settled structure with those electrons localised in the gap. A DX centre isn't ruled out.", "The remaining notes are on the crystal's structure and ground state.", "At its size, the gap in r²SCAN is typically 20 to 40% too narrow, by our tests, and can be under half the real one."]}, "run_times": {"this_property": ["Our DFT code, r²SCAN single point, 3 runs: from 7 s (12 atoms, 4×4×4 k-mesh) to 21 s (60 atoms, 1 k-point, charged cell) on 4 vCPUs, summing to 36 s.", "Our DFT code, HSE06 single point with band energies (12 atoms, 100 k-points, bands at 5 k-points): 63 s on 16 vCPUs (AMD EPYC).", "Our DFT code, r²SCAN single point with band energies (12 atoms, 5×5×5 k-mesh, bands at 4 k-points): 13 s on 4 vCPUs (AMD EPYC).", "Our DFT code, r²SCAN DFPT Γ-point phonons, permittivity and Born charges with their ground state (12 atoms, 135 k-points, 525-point k-mesh for the density and further k-points of its own for the field's response): 1.7 min on 16 vCPUs (AMD EPYC).", "pydefect, finite-size charge corrections, 8 runs: 2 to 3 s each on 4 vCPUs (Intel Xeon), summing to 17 s.", "Its runs, timed or not, include those on the perfect crystal, and any on an element, but not those behind its hull of competing phases."]}}